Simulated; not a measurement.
{"formula": "Zr2Ni7", "space_group": "C2/m", "property": "electron–phonon coupling and superconductivity", "method": {"name": "Harmonic phonons and their coupling to the electrons by linear response in r²SCAN, without spin–orbit coupling, and then the isotropic Eliashberg equations, with an assumed μ* of 0.13, the conventional value (arXiv:cond-mat/9604124), which we take at the phonons' root mean square energy", "program": "dft", "known_error": "In our tests on 39 superconductors it gave 0.3 to 5.5 times the measured transition temperature, and typically 1.3 times, on 20 its λ was typically 1.5 times the value inferred from experiment, and a few metals that hardly superconduct, or don't, got transitions of up to 12 K."}, "notes": ["The mesh of phonons stands for a supercell 12 Å wide. The electrons' smearing of 0.4 eV, with which the phonons were calculated, can hide a weak charge-density wave. For the sums over the Fermi surface, the phonons and their coupling were interpolated onto a much denser mesh.", "A transition temperature of zero means that none was found down to 0.1 K."], "caution": "Some of these results are doubtful; see the notes after them.", "values": {"electron_phonon_coupling_lambda": 0.22, "lambda_by_the_element_that_moves": {"Zr": 0.06, "Ni": 0.16}, "three_lowest_branches_share_of_lambda_percent": 16, "most_strongly_coupled_share_of_the_zone_that_gives_half_of_lambda_percent": 45, "superconducting_temperature_K": 0.0, "superconducting_temperature_at_other_mu_star_K": {"0.10": 0, "0.16": 0}, "superconducting_temperature_anisotropic_K": 0.0, "sommerfeld_coefficient_with_phonon_enhancement_mJ_per_K2_per_mol_of_formula_units": 18, "states_of_both_spins_at_fermi_level_per_eV_per_atom": 0.71, "plasma_energy_eV": 3.3, "root_mean_square_fermi_speed_1e6_m_per_s": 0.27, "coupling_weighted_logarithmic_mean_phonon_energy_meV": 19, "coupling_weighted_root_mean_square_phonon_energy_meV": 22, "lambda_times_mean_square_phonon_energy_meV2": 100, "phonon_energy_below_which_half_of_lambda_lies_meV": 19, "highest_phonon_energy_meV": 48}, "structure": {"cell": {"a": 4.648, "b": 8.157, "c": 6.241, "beta": 106.03}, "sites": [["Zr", "4i", 0.3917, 0, 0.7277], ["Ni", "2a", 0, 0, 0], ["Ni", "4e", 0.25, 0.25, 0], ["Ni", "8j", 0.1269, 0.1663, 0.3434]], "relaxed_in": "r²SCAN", "starting_structure": "a calculated one from the Materials Project"}, "ground_state": {"method": "r²SCAN", "program": "dft", "energy_above_hull_meV_per_atom": 0, "magnetic_order": "none"}, "notes_on_the_results": {"notes": ["The density of states is averaged over much less than 0.1 eV, and a mean over that range differs from it.", "With an eighth of the points on the mesh for the Fermi surface, λ comes out 1% lower. The full mesh's density of states is within 3% of the converged one. The phonons' own mesh wasn't refined. At q = (0, 0, 0.5), q = (0, 1, 0.5), q = (0.5, 0.5, 0) and q = (0.5, 0.5, −0.5) in the reciprocal axes of the cell that is given, where a distortion would double the primitive cell, the phonons are merely interpolated, so an instability there could be missed."]}, "run_times": {"this_property": ["r²SCAN single point (9 atoms, 80 k-points): 7 s on 4 vCPUs (AMD EPYC).", "r²SCAN single point (9 atoms, 756 k-points): 7 s on 16 vCPUs (AMD EPYC).", "r²SCAN relaxation (9 atoms, 384 k-points, 3 steps): 13 s on 16 vCPUs (AMD EPYC).", "r²SCAN DFPT electron–phonon coupling with its ground state, Boltzmann resistivity and Eliashberg equations (9 atoms, 324 k-points, 12-point q-mesh, 6,144-point fine k- and q-mesh): 2.1 h on 60 vCPUs (Intel Xeon).", "Together these used 127 vCPU-hours."]}}